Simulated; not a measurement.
{"formula": "MgCd3Te4", "space_group": "I-42m", "property": "orbital make-up of the electronic states", "method": {"name": "r²SCAN+rVV10, with Löwdin's projections of the states", "program": "our DFT code", "known_error": "In our tests on 61 crystals, our DFT code and VASP agreed within 0.05 eV on a centre and 1 point on a share nine times in ten, but another choice of orbitals often changes a share by 10 to 60% of itself, and typically moves a centre by 0.1 eV, or by 0.3 for an early metal's d and 0.7 for a metal's p."}, "notes": ["Our DFT code projects the states on free atoms' orbitals, made orthogonal by Löwdin's method, and our own script averages over energy, so counts and shares are approximate.", "A shell's centre is the mean energy of the middle 80% of its filled states, over all its element's atoms, and its marks are the means around their 10% and 90% points. Its count includes its share of the bonds, so a formally empty shell has one too.", "In our tests against measurement (in arXiv:1505.05245 and arXiv:2007.11150), r²SCAN put the d states of Zn and Cd 1.6 to 3.2 eV too high.", "Energies are from the valence-band top, and states are counted down to −17 eV. A shell may have gaps between its marks, so its centre is a mean and needn't be a level. Weight in a distant band can pull a mark far out, and the centre too.", "The shares of the highest filled and the lowest empty state are means over any states that are degenerate with them. Those within 0.3 eV can differ, since a flatter band nearby can outweigh that state.", "These states are calculated without spin–orbit coupling, which would split Te 5p.", "The remaining notes are on the crystal's structure and ground state.", "The gap in r²SCAN+rVV10 is typically 20 to 30% too narrow, by our tests.", "With spin–orbit coupling a gap in r²SCAN+rVV10 is usually too narrow, so it needn't be nearer the real one than the gap without."], "caution": "Some of these results are doubtful; see the notes after them.", "values": {"filled_shells": {"Cd 4d": {"electrons_per_atom": 10.0, "centre_eV": -8.13, "lower_mark_eV": -8.3, "upper_mark_eV": -7.8}, "Te 5s": {"electrons_per_atom": 1.9, "centre_eV": -10.58, "lower_mark_eV": -10.9, "upper_mark_eV": -7.8}, "Te 5p": {"electrons_per_atom": 5.1, "centre_eV": -1.82, "lower_mark_eV": -3.8, "upper_mark_eV": -0.6}}, "shares_within_0.3_eV_of_the_valence_band_top_percent": {"Te 5p": 94, "Cd 4d": 3, "the rest": 3}, "shares_within_0.3_eV_of_the_conduction_band_bottom_percent": {"Te 5s": 24, "Te 5p": 11, "the rest": 65}, "shares_of_the_highest_filled_state_percent": {"Te 5p": 95, "Cd 4d": 3, "the rest": 2}, "shares_of_the_lowest_empty_state_percent": {"Te 5s": 28, "Te 5p": 2, "the rest": 70}}, "structure": {"cell": {"a": 6.497, "c": 12.993}, "sites": [["Mg", "2a", 0, 0, 0], ["Cd", "2b", 0, 0, 0.5], ["Cd", "4d", 0, 0.5, 0.25], ["Te", "8i", 0.2472, 0.2472, 0.1237]], "relaxed_in": "r²SCAN+rVV10", "starting_structure": "a calculated one from the Alexandria database"}, "ground_state": {"method": "r²SCAN+rVV10", "program": "our DFT code", "energy_above_hull_meV_per_atom": 2, "magnetic_order": "none"}, "notes_on_the_results": {"notes": ["The rest of the states lies in shells that aren't named, such as most elements' outer s, or in no orbital, as between the atoms. At the conduction-band bottom it is so large that the named shells are a poor description. Most metals' empty p shells aren't projected on, so their neighbours' counts and shares take in part of that weight."]}, "run_times": {"this_property": ["Our DFT code, r²SCAN+rVV10 single point with density of states (8 atoms, 5×5×5 k-mesh, 10×10×10 k-mesh for the density of states): 19 s on 16 vCPUs (AMD EPYC)."]}}